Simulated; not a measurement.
{"formula": "Y4Ni13C4", "space_group": "Cmmm", "property": "magnetic ground state among collinear orders", "method": {"name": "r²SCAN", "program": "dft", "known_error": "On metals of V to Ni other than oxides and halides in our tests, it told rightly whether a magnet has a net moment or is an antiferromagnet in 82 of 96, made strong magnets' net moments 14% too large on average, and gave moments to 13 of 22 that have no magnetic order. Its competing phases and elements may have used any of our builds. Put on one zero, their energies agreed within 0.13 meV per atom in nine of ten, but about one magnetic run in fifty ended in another state."}, "notes": ["The moments are spins alone, and a site's is that within a sphere whose radius is about 0.4 of its atom's shortest bond.", "A label such as Ni1 counts that element's sites, in the structure's order.", "Plain r²SCAN's moments in the antiferromagnetic metals that we tested were about right where the measured ones are large, but 1 to 2 μB too high where those are about 2 μB or less. Plain r²SCAN also gives moments, small or large, to many metals that have no magnetic order."], "caution": "Some of these results are doubtful; see the notes after them.", "structure": {"cell": {"a": 11.656, "b": 11.897, "c": 3.841}, "sites": [["Y", "4g", 0.1521, 0, 0], ["Y", "4i", 0, 0.3115, 0], ["Ni", "2c", 0.5, 0, 0.5], ["Ni", "4e", 0.25, 0.25, 0], ["Ni", "4g", 0.3774, 0, 0], ["Ni", "8q", 0.108, 0.1769, 0.5], ["Ni", "8q", 0.1819, 0.3917, 0.5], ["C", "4f", 0.25, 0.25, 0.5], ["C", "4j", 0, 0.0572, 0.5]], "relaxed_in": "r²SCAN", "starting_structure": "a calculated one from the Materials Project"}, "values": {"magnetic_order": "antiferromagnetic", "kind_of_order_is_decided_in_this_method": false, "net_moment_μB_per_formula_unit": 0.0, "site_moments_μB": {"Ni1": [0.18, -0.18], "Ni3": [0.19, -0.19], "Ni5": [0.16, -0.16]}, "list_of_orders": [{"order": "the ground state's order (spins opposed in all of the Ni5–Ni5 pairs at 3.73 Å)", "energy_meV_per_magnetic_atom": -1.0}, {"order": "parallel spins (0.1 μB on Ni)", "energy_meV_per_magnetic_atom": 0}, {"order": "no moments", "energy_meV_per_magnetic_atom": 0.2}]}, "ground_state": {"method": "r²SCAN", "program": "dft", "energy_above_hull_meV_per_atom": 8}, "notes_on_the_results": {"notes": ["By their coarse meshes of k-points, the list's energies can be several meV off.", "The magnetic order is undecided, since the lowest states are too close to rank with confidence. The values are for one of them. Spins are parallel out to 2.86 Å, and opposed in all of the Ni5–Ni5 pairs at 3.73 Å and in none of the Ni1–Ni1 pairs at 3.84 Å. The spins form (010) layers 1.3 to 3.4 Å apart, three up and three down. Only some starts reach its moments, and DFT often gives such a metal moments that the real one lacks, so this one's may not be real.", "This is the lowest state found from 36 collinear starts. The list's distances and energies, per magnetic atom, are from rougher runs with fewer k-points, on the structure relaxed from parallel spins. With the full k-points, and relaxed only where that promised a gain, this state lies 0.9 meV per magnetic atom below parallel spins. Relaxing this order promised next to no gain, so its structure is the one to which the parallel start relaxed. The atoms that count as magnetic here are 54% of the Ni."]}}